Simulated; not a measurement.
{"reaction": "Ni(CO)3(PH3) → Ni(CO)3 + PH3", "what": "Loss of PH3 from tricarbonyl(phosphine)nickel as a neutral molecule, in the gas", "ligands": {"CO": "carbonyl", "PH3": "phosphine"}, "about": "Each species is calculated as one uncharged molecule in vacuum, in its lowest form found, whatever its form in a real solid, liquid or vapour. Molecules are chosen to fill series, and some have never been made.", "series": ["Loss of L from Ni(CO)3L as a neutral molecule, in the gas"], "method": {"program": "The DFT code, in Gaussian basis sets, with all electrons and scalar relativity (X2C).", "structures": "Shapes, conformers and spins were searched with the learned potential OrbMol-v2. The lowest few of each spin were then relaxed in PBE0-D3(BJ), which also gave the harmonic vibrations. That used x2c-TZVPPall on C and H, and the energies' basis on other atoms.", "energies": "Single points on those structures, each with a search for lower electronic states, in x2c-TZVPPall (quadruple zeta from K on) with added diffuse functions, and with no counterpoise correction. Open shells are unrestricted, and so is a singlet where that lowers it. Each species has the spin that is lowest in ωB97M-V, which is the main method. ωB97M(2) is a double hybrid.", "CCSD(T)": "On restricted Hartree–Fock orbitals, in x2c-TZVPPall, plus MP2's change on going to x2c-QZVPPall with added diffuse functions. Hf to Hg instead have cc-pwCVTZ-PP and cc-pwCVQZ-PP, with core potentials. The valence is correlated, with any shells just under it, and the rest is frozen. It isn't extrapolated to a complete basis.", "thermal_terms": "An ideal gas at 1 bar, of rigid rotors with PBE0-D3(BJ)'s unscaled harmonic vibrations. The entropy of modes under about 100 cm⁻¹ is damped by Grimme's formula. Only one conformer counts, so entropies and free energies of floppy molecules are rough. All the methods share these terms, and the spin–orbit shift.", "charges_and_bond_orders": "Intrinsic charges and spin populations come from the DFT code's own form of intrinsic atomic orbitals, and bond orders are Wiberg–Mayer indices in similar orbitals.", "spin_orbit_coupling": "Only degenerate radicals' first-order lowering is counted, from their PBE0 orbitals, or for a free atom from the DFT code's built-in PBE atom."}, "check_against_measurements": "On 25 measured binding enthalpies of neutral ligands (mostly CO on transition metals, and amines and ethers on group 13), ωB97M-V is off by a mean of 13 kJ/mol (12%), and misses the marks that were set beforehand. Its changes between like molecules are 52% off, and 23 of the 27 clear ones have the right sign. The other methods' mean errors are PBE0-D3(BJ) 14% (a miss), r²SCAN-D4 17% (a miss), ωB97M(2) 27% (a miss), CCSD(T) 9.9% on 18. CCSD(T)'s leaves out 2 cases with a free Cu atom or opposed spins, withheld by a rule made after this check showed that such values can be far off.", "check_of_the_search": "Of 139 random reactions that were searched again, with 2.5 times the effort and other random starts, 0 of 263 species and 2 of 32 saddles came out over 4 kJ/mol lower. The largest fall in a barrier was 41 kJ/mol (13%). The reaction enthalpies moved by a mean of 0.1 kJ/mol (0.04%). That leaves out 1 whose repeat hadn't ended.", "doubts": ["Some of these results are doubtful; see the notes after them."], "products_less_reactants": {"enthalpy_at_298_K_kJ_per_mol": {"ωB97M-V": 83.6, "PBE0-D3(BJ)": 95.4, "r²SCAN-D4": 110.3, "ωB97M(2)": 135.7, "CCSD(T)": 105.7}, "agreement": "The 5 values agree on its sign. They span 52 kJ/mol, or 62% of ωB97M-V's.", "its_parts_kJ_per_mol": {"ωB97M-V electronic energy": 92.2, "spin–orbit shift": 0.0, "PBE0-D3(BJ) zero-point energy": -10.5, "heating to 298 K": 1.9}, "PBE0-D3(BJ)_entropy_at_298_K_J_per_mol_K": 143, "ωB97M-V_Gibbs_energy_at_1_bar_kJ_per_mol": {"298 K": 41, "500 K": 10, "700 K": -20}, "D3(BJ)_dispersion's_part_of_PBE0's_value_kJ_per_mol": 12.4}, "the_broken_bond_in_PBE0-D3(BJ)": {"ligand": "PH3", "distances_Å": {"Ni–P": 2.191}, "bond_order": 0.3, "relaxed_force_constant_N_per_m": 124, "ligand's_intrinsic_charge_e": 0.09, "ligand's_Bader_charge_e": 0.14, "electronic_energy_to_part_the_unrelaxed_fragments_kJ_per_mol": 137, "their_relaxation_afterwards_kJ_per_mol": {"the rest": -31, "the ligand": -2}}, "repeat_with_ωB97M-V's_structures": {"reaction": {"enthalpy_at_298_K_kJ_per_mol": {"ωB97M-V": 84.0, "PBE0-D3(BJ)": 95.1, "r²SCAN-D4": 109.6, "ωB97M(2)": 135.8}, "change_from_the_first_kJ_per_mol": {"ωB97M-V electronic energy": 0.3, "zero-point energy": 0.1}}}, "ceilings_on_the_rate": {"method": "A rough ceiling, as no path was searched: the equilibrium constant, times the rate at which the two products would rejoin if every collision of hard spheres 5 Å across did so, and at most kT/h. A barrier to rejoining, a change of spin or the need to line up makes the real rate lower, perhaps by powers of ten. It's the forward rate alone, in the high-pressure limit, so a small molecule at a reactor's pressure can be far slower, and a surface far faster. The rates aren't checked against measurements, and an error of 10 kJ/mol changes one 8-fold at 300 °C. The methods share their entropies, whose error can be tenfold too, and isn't in the spread.", "200 °C": {"log10_of_the_rate_per_s": {"ωB97M-V": 8.3, "PBE0-D3(BJ)": 7.0, "r²SCAN-D4": 5.3, "ωB97M(2)": 2.5, "CCSD(T)": 5.8}, "spread_across_methods_in_powers_of_ten": 5.8, "in_ωB97M-V": {"set_by": "the products' parting", "ΔH_kJ_per_mol": 82, "log10_of_the_prefactor_of_exp(−ΔH/RT)_per_s": 17.3}}, "300 °C": {"log10_of_the_rate_per_s": {"ωB97M-V": 9.9, "PBE0-D3(BJ)": 8.8, "r²SCAN-D4": 7.4, "ωB97M(2)": 5.1, "CCSD(T)": 7.9}, "spread_across_methods_in_powers_of_ten": 4.7, "in_ωB97M-V": {"set_by": "the products' parting", "ΔH_kJ_per_mol": 81, "log10_of_the_prefactor_of_exp(−ΔH/RT)_per_s": 17.2}}, "400 °C": {"log10_of_the_rate_per_s": {"ωB97M-V": 11.0, "PBE0-D3(BJ)": 10.1, "r²SCAN-D4": 8.9, "ωB97M(2)": 7.0, "CCSD(T)": 9.3}, "spread_across_methods_in_powers_of_ten": 4.0, "in_ωB97M-V": {"set_by": "the products' parting", "ΔH_kJ_per_mol": 79, "log10_of_the_prefactor_of_exp(−ΔH/RT)_per_s": 17.1}}}, "species": [{"species": "Ni(CO)3(PH3)", "name": "tricarbonyl(phosphine)nickel", "formula": "C3H3NiO3P", "spin": "singlet", "starts_relaxed": {"by the learned potential": 16, "by DFT, until clearly higher": 2}, "in_PBE0-D3(BJ)": {"bonds_to_the_centre": [{"ligand": "CO", "count": 3, "distances_Å": {"Ni–C": 1.788}, "bond_order": 0.65, "relaxed_force_constant_N_per_m": 245, "ligand's_intrinsic_charge_e": -0.22}, {"ligand": "PH3", "count": 1, "distances_Å": {"Ni–P": 2.191}, "bond_order": 0.3, "relaxed_force_constant_N_per_m": 124, "ligand's_intrinsic_charge_e": 0.09}], "angles_degrees": {"C–Ni–C": [112], "C–Ni–P": [107]}, "centre's_charge_e": {"intrinsic": 0.58, "Bader": 0.36}, "dipole_moment_D": 2.86, "highest_filled_level_eV": -7.0, "orbital_gap_eV": 5.89, "zero_point_energy_kJ_per_mol": 135.5, "entropy_at_298_K_J_per_mol_K": 424, "strongest_harmonic_infrared_bands_[cm⁻¹,km/mol]": [[471, 102], [1022, 186], [2118, 2217], [2180, 276], [2443, 118]], "atoms_Å": "Ni 0.000 0.000 0.000; C -0.749 -1.617 0.140; O -1.228 -2.645 0.224; C -0.926 1.252 0.878; O -1.520 2.045 1.435; C 0.309 0.457 -1.700; O 0.499 0.751 -2.782; P 1.957 -0.131 0.977; H 2.056 -0.169 2.385; H 2.812 -1.228 0.729; H 2.929 0.874 0.777"}}, {"species": "Ni(CO)3", "name": "tricarbonylnickel", "formula": "C3NiO3", "spin": "singlet", "starts_relaxed": {"by the learned potential": 16, "by DFT, until clearly higher": 3}, "in_PBE0-D3(BJ)": {"bonds_to_the_centre": [{"ligand": "CO", "count": 3, "distances_Å": {"Ni–C": 1.783}, "bond_order": 0.69, "relaxed_force_constant_N_per_m": 247, "ligand's_intrinsic_charge_e": -0.16}], "angles_degrees": {"C–Ni–C": [120]}, "centre's_charge_e": {"intrinsic": 0.48, "Bader": 0.46}, "dipole_moment_D": 0.0, "highest_filled_level_eV": -7.44, "orbital_gap_eV": 4.66, "zero_point_energy_kJ_per_mol": 62.2, "entropy_at_298_K_J_per_mol_K": 357, "strongest_harmonic_infrared_bands_[cm⁻¹,km/mol]": [[485, 182], [516, 21], [2128, 2682]], "atoms_Å": "Ni 0.000 0.000 0.000; C 0.819 -1.039 -1.196; O 1.339 -1.700 -1.957; C 0.043 1.773 -0.182; O 0.070 2.902 -0.297; C -0.860 -0.735 1.378; O -1.407 -1.203 2.255"}}, {"species": "PH3", "name": "phosphine", "formula": "H3P", "smiles": "P", "spin": "singlet"}], "notes_on_the_results": {"doubts": ["The DFT code warned of Ni(CO)3(PH3) in CCSD(T) (failed full ci check), so that method's value is less sure."]}, "run_times": ["search over shapes, conformers and spins, with the learned potential OrbMol-v2, 3 runs (4 to 11 atoms): 8 to 63 s each on 4 vCPUs (AMD EPYC).", "PBE0-D3(BJ) relaxations and vibrations, in the DFT code (11 atoms): 305 s on 8 vCPUs (AMD EPYC).", "single points in four functionals, with PBE0's charges and bond orders, in the DFT code, 2 runs (11 atoms): 56 to 61 s each on 8 vCPUs (AMD EPYC).", "PBE0-D3(BJ) relaxations and vibrations, in the DFT code, 2 runs (4 to 7 atoms): 8 to 258 s each on 4 vCPUs (AMD EPYC).", "single points in four functionals, with PBE0's charges and bond orders, in the DFT code, 4 runs (4 to 7 atoms): 8 to 88 s each on 4 vCPUs (AMD EPYC, Intel Xeon).", "CCSD(T) in a triple-zeta basis, and MP2 in a quadruple-zeta one, in the DFT code (11 atoms): 139 s on 16 vCPUs (AMD EPYC).", "CCSD(T) in a triple-zeta basis, and MP2 in a quadruple-zeta one, in the DFT code (7 atoms): 88 s on 8 vCPUs (AMD EPYC).", "CCSD(T) in a triple-zeta basis, and MP2 in a quadruple-zeta one, in the DFT code (4 atoms): 4 s on 4 vCPUs (AMD EPYC).", "PBE0-D3(BJ) single points of the two unrelaxed fragments, in the DFT code (7 atoms): 11 s on 4 vCPUs (AMD EPYC).", "ωB97M-V relaxation and vibrations, in the DFT code, 2 runs (7 to 11 atoms): 577 to 781 s each on 8 vCPUs (AMD EPYC, Intel Xeon).", "ωB97M-V relaxation and vibrations, in the DFT code (4 atoms): 23 s on 4 vCPUs (Intel Xeon)."]}